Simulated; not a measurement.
{"formula": "BaSr2O3", "space_group": "P-3m1", "property": "point defect", "of": {"defect": "O vacancy", "site": ["O", "2d", "1/3", "2/3", 0.8189]}, "method": {"name": "DD-RSH-CAM supercell at one k-point, with the atoms held where r²SCAN left them after a search in PBEsol, and corrected for its size", "program": "VASP 6.6.1, with our DFT code for the band gap and the permittivities, and pydefect 0.10.1 for the correction", "known_error": "Seven anion vacancies' levels were 0.2 eV from measured ones on average."}, "notes": ["In our tests on nine oxides of Zn, Cd or main-group metals, DD-RSH-CAM's gap was always wider than the measured one, by 0.7 eV on average. So this gap may be too wide, and levels may lie nearer one edge or both than is given.", "The remaining notes are on the crystal's structure and ground state.", "The gap in r²SCAN is typically 20 to 30% too narrow, by our tests."], "caution": "Some of these results are doubtful; see the notes after them.", "structure": {"cell": {"a": 3.731, "c": 9.195}, "sites": [["Ba", "1a", 0, 0, 0], ["Sr", "2d", "1/3", "2/3", 0.3404], ["O", "1b", 0, 0, 0.5], ["O", "2d", "1/3", "2/3", 0.8189]], "relaxed_in": "r²SCAN", "starting_structure": "a calculated one from the Open Quantum Materials Database"}, "values": {"host_band_gap_eV": 5.58, "stable_charges": [2, 1, 0], "further_charges_may_be_stable": true, "transition_levels": [{"charges": "+2/+1", "above_valence_band_eV": 3.34, "below_conduction_band_eV": 2.23}, {"charges": "+1/0", "above_valence_band_eV": 4.93, "below_conduction_band_eV": 0.65}]}, "ground_state": {"method": "r²SCAN", "program": "our DFT code", "energy_above_hull_meV_per_atom": 20, "magnetic_order": "none"}, "notes_on_the_results": {"notes": ["Charges from +2 to 0 were calculated, in a supercell of 54 atoms whose images lie 11.2 Å apart. There, at one mean-value k-point, away from Γ, VASP relaxed six defect structures with PBEsol, and then, with r²SCAN, the best at each charge that the defect held. A relaxation stops, often at its first step in the second functional, once it is predicted to gain under 4 meV more in the first or 8 meV in the second, and that gain is counted. One that runs out of steps may have up to 50 meV left. The size correction (after Kumagai and Oba) uses a static permittivity of 23 to 25 by axis. Of two sites it is on the one that is lowest at a charge of +2, by 0.20 eV in PBEsol. Its other charges were started only there, and on another site its levels may differ.", "VASP then ran DD-RSH-CAM on three of the defect's structures and on the perfect cell, with the atoms held. Those are the states that were stable in r²SCAN or might become so, and the hybrid hasn't tested any other charge. The valence-band top is the perfect cell's highest level, moved by r²SCAN's step from its k-point to the true top, and the gap of 5.6 eV is DD-RSH-CAM's by our DFT code. DD-RSH-CAM's share of exact exchange falls from 100% at short range to 27% at long range, which is the inverse of the crystal's electronic permittivity, and is half way between at 0.3 Å.", "As the Fermi level rises through the gap, the defect's charge goes from +2 to +1, then 0. (+2/+1) lies 3.34 eV above the valence-band top and 2.23 eV below the conduction-band bottom. (+1/0) lies 4.93 eV above the valence-band top and 0.65 eV below the conduction-band bottom. No negative state was found to be stable in the gap.", "Counting from the valence-band top, the study from r²SCAN's energies, in HSE06's gap of 4.2 eV, has (+2/+1) at 2.48 eV; (+1/0) at 4.04 eV. That puts (+2/+1) 1.68 eV and (+1/0) 0.11 eV below HSE06's conduction-band bottom. Not all of that study's levels are settled.", "At a charge of +2, its 3 nearest Sr (at first 2.61 Å away) move about 0.2 Å outwards, and its 3 nearest Ba (at first 2.72 Å away) move about 0.15 Å outwards. At a charge of +1, with one unpaired electron and 72% of the atoms' spin on three Ba and three Sr, its 3 nearest Sr (at first 2.61 Å away) move about 0.1 Å outwards, and its 3 nearest Ba (at first 2.72 Å away) move about 0.1 Å outwards. At a charge of 0, its 3 nearest Sr (at first 2.61 Å away) move about 0.1 Å outwards, and its 3 nearest Ba (at first 2.72 Å away) move about 0.05 Å outwards.", "No run was made at a negative charge, since the search stops where PBEsol shows no level of the defect's own for more electrons, so such a state isn't ruled out."]}, "run_times": {"this_property": ["Our DFT code, r²SCAN DFPT permittivity and Born charges with their ground state (6 atoms, 72 k-points, further k-points of its own for the field's response): 12 s on 4 vCPUs (Intel Xeon 6975P-C).", "Our DFT code, RPA@r²SCAN dielectric matrix at one q-point with its ground state (6 atoms, 9 k-points, 995 empty bands, 150 eV screening cutoff): 9 s on 16 vCPUs (Intel Xeon).", "Our DFT code, DD-RSH-CAM single point (6 atoms, 50 k-points): 9 s on 16 vCPUs (Intel Xeon).", "Our DFT code, DD-RSH-CAM's screened stand-in single point with band energies (6 atoms, 50 k-points, bands at 1 k-point): 16 s on 16 vCPUs (AMD EPYC).", "Our DFT code, r²SCAN single point (6 atoms, 72 k-points): 3 s on 4 vCPUs (Intel Xeon 6975P-C).", "Our DFT code, HSE06 single point with band energies (6 atoms, 50 k-points, bands at 1 k-point): 14 s on 16 vCPUs (AMD EPYC).", "Our DFT code, r²SCAN single point with band energies (6 atoms, 243 k-points, bands at 4 k-points): 5 s on 4 vCPUs (Intel Xeon 6975P-C).", "Our DFT code, r²SCAN DFPT Γ-point phonons, permittivity and Born charges with their ground state (6 atoms, 72 k-points, further k-points of its own for the field's response): 23 s on 4 vCPUs (Intel Xeon Platinum 8488C).", "pydefect, finite-size charge corrections, 8 runs: 2 to 3 s each on 4 vCPUs (AMD EPYC), summing to 21 s.", "Its runs, timed or not, include those on the perfect crystal, and the semilocal search for the defect's structures."]}}